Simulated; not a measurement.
{"formula": "Gd2W2O9", "space_group": "Pbcn", "property": "effective masses", "method": {"name": "r²SCAN without spin–orbit coupling or phonons, as the bare bands' conductivity masses, averaged over each edge's carriers at 300 K", "program": "The DFT code and BoltzTraP2 26.3.1"}, "notes": ["A carrier's mass is the harmonic mean over directions.", "The distance to the next band is the least at one k-point, among the states within 0.1 eV of the edge.", "Spin–orbit coupling on its heavy atoms can change the masses markedly.", "The moments are held in their order, which a real crystal may have lost at 300 K. Another order, even of nearly the same energy, can halve or double a heavy mass.", "Values are capped at 50 mₑ. A heavier mass is only rough, and the interpolation's noise can make it far too light.", "Coordinates of k are in the reciprocal axes of the conventional cell.", "The remaining notes are on the crystal's structure and ground state.", "The gap in r²SCAN is typically 20 to 30% too narrow, by our tests.", "r²SCAN can choose the wrong magnetic order, or give one to a crystal that really has none."], "caution": "Some of these results are doubtful; see the notes after them.", "values": {"electron_mass_mₑ": 3.0, "electron_masses_by_direction_mₑ": {"along c": 1.4, "along b": 3.8, "along a": 44}, "electron_density_of_states_mass_mₑ": 4.6, "effective_density_of_conduction_states_at_300_K_per_cm3": 2.5e+20, "conduction_bottom_at": "near k = (0, 0.14, 0)", "distance_to_the_next_conduction_band_of_its_spin_eV": 0.0, "hole_mass_mₑ": 2.6, "hole_masses_by_direction_mₑ": {"along b": 1.1, "along c": 5.4, "along a": "over 50"}, "hole_density_of_states_mass_mₑ": 6.5, "effective_density_of_valence_states_at_300_K_per_cm3": 4.2e+20, "valence_top_at": "zone-boundary point k = (0, 0, 0.5)", "distance_to_the_next_valence_band_of_its_spin_eV": 0.0}, "structure": {"cell": {"a": 23.171, "b": 5.386, "c": 5.552}, "sites": [["Gd", "8d", 0.2, 0.2283, 0.067], ["W", "8d", 0.0751, 0.2543, 0.6383], ["O", "4c", 0, 0.657, 0.25], ["O", "8d", 0.056, 0.0637, 0.3959], ["O", "8d", 0.098, 0.465, -0.013], ["O", "8d", 0.1461, 0.1264, 0.7023], ["O", "8d", 0.2419, 0.4972, 0.3242]], "relaxed_in": "r²SCAN", "starting_structure": "a calculated one from the Materials Project"}, "ground_state": {"method": "r²SCAN", "program": "dft", "energy_above_hull_meV_per_atom": 65, "magnetic_order": "antiferromagnetic"}, "notes_on_the_results": {"notes": ["Holes, whose edge lies at the zone-boundary point k = (0, 0, 0.5): 1.05 mₑ along b, 5.36 along c and 2700 along a, with a harmonic mean of 2.62. Their density-of-states mass, with all bands and valleys, is 6.51 mₑ. Four bands of one spin meet at the edge, to within 5 meV.", "The remaining notes are on the crystal's structure and ground state.", "Another structure of this formula, one from the Materials Project in space group P2_1/c, lies 65 meV per atom below the crystal."], "on_the_method": {"known_error": "We have no test on magnets or on bands as narrow as its electrons', whose masses depend strongly on the functional, and whose real carriers often hop as small polarons."}}, "run_times": {"this_property": ["r²SCAN single point with band energies, 9 runs (52 atoms, 60 k-points, spin-polarised): from 2.1 min (bands at 2 k-points) to 12 min (bands at 160 k-points) on 16 vCPUs (Intel Xeon), summing to 62 min.", "BoltzTraP2, band interpolation and Boltzmann transport (52 atoms, 28 bands, 377 irreducible k-points): 9 s on 4 vCPUs (AMD EPYC).", "Together these used 17 vCPU-hours."]}}